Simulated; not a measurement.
{"formula": "SrCaZnBi2", "space_group": "Cmc2_1", "property": "phonon spectrum", "method": {"name": "harmonic phonons by finite displacements in r²SCAN+rVV10", "program": "The DFT code for the forces and phonopy 4.13 for the interpolation, with our own scripts for the force constants and sums", "known_error": "In our tests of r²SCAN on insulators without moments, the highest optical frequency at Γ, without any longitudinal shift, was typically 1.3% from the measured one (91 crystals) and the entropy at 298 K 1.2% (62), with nine in ten within about 6 and 4%, but one soft polar mode was 30% too low."}, "notes": ["The force constants are from frozen waves at 6 distinct wavevectors, on a superlattice that is at least 9 Å across.", "The LO–TO splitting is from Born charges and ε∞ found by perturbation theory with r²SCAN.", "On a superlattice under 10 Å across the displacements may be off by 5% or more, since it has few of the long waves on which they rest.", "The sums over the modes are given whether or not the crystal survives to each temperature, and leave out anharmonicity and thermal expansion.", "An instability between the calculated wavevectors could be missed, as could a weak one to a uniform strain.", "The Debye temperature is that of a Debye spectrum with the same mean frequency, and can lie far from the usual one, which rests on the sound waves.", "The dispersion's lines are in the reciprocal axes of the conventional cell, and run from Γ up to the wave that doubles the primitive cell. A point with * is interpolated, which is least sure for the lowest branches, and can make a real mode imaginary. At ζ = 0 the longitudinal modes have their shift for that direction. On a superlattice under 10 Å across, a low mode with * can be off by half or more, as one was in our test of HfVGe.", "Wavevectors q are in the reciprocal axes of the conventional cell. After ≡ comes the shortest equivalent one.", "The vibrations are calculated without spin–orbit coupling, which can shift them with such heavy atoms.", "The remaining notes are on the crystal's structure and ground state.", "Without spin–orbit coupling, the gap in r²SCAN+rVV10 of a compound of Pb, Bi or Po can be far wider than the real one, as it is in PbTe and Bi₂Te₃.", "With spin–orbit coupling a gap in r²SCAN+rVV10 is usually too narrow, so it needn't be nearer the real one than the gap without."], "values": {"has_imaginary_modes": false, "highest_frequency_cm-1": 230, "optical_frequencies_at_gamma_cm-1": [45, 48, 50, 50, 60, 68, 68, 77, 84, 85, 90, 97, 101, 109, 111, 118, 119, 128, 139, 142, 145, 160, 171, 172, 172, 186, 230], "frequencies_at_zone_boundary_cm-1": {"q = (1, 0, 0) ≡ (0, 1, 0)": [21, 36, 40, 44, 50, 52, 54, 60, 60, 70, 71, 78, 78, 79, 101, 105, 105, 111, 122, 126, 139, 140, 142, 151, 162, 171, 172, 175, 186, 227], "q = (0, 0, 1/2)": [31, 31, 39, 39, 46, 46, 59, 59, 72, 72, 75, 75, 89, 89, 102, 102, 104, 104, 120, 120, 140, 140, 141, 141, 173, 173, 179, 179, 205, 205], "q = (1, 0, 1/2) ≡ (0, 1, 1/2)": [37, 37, 47, 47, 57, 57, 62, 62, 64, 64, 71, 71, 79, 79, 103, 103, 105, 105, 126, 126, 140, 140, 141, 141, 170, 170, 179, 179, 203, 203], "q = (1/2, 1/2, 1/2)": [39, 39, 53, 53, 56, 56, 66, 66, 70, 70, 77, 77, 89, 89, 107, 107, 114, 114, 124, 124, 129, 129, 131, 131, 175, 175, 188, 188, 190, 190], "q = (1/2, 1/2, 0)": [42, 43, 45, 54, 57, 59, 63, 65, 69, 70, 76, 80, 84, 96, 100, 107, 110, 112, 121, 122, 127, 129, 131, 138, 154, 161, 180, 185, 206, 212]}, "dispersion_cm-1": {"(ζ, 0, 0)": {"ζ = 0": [0, 0, 0, 45, 48, 50, 50, 60, 68, 68, 77, 84, 85, 90, 98, 101, 109, 111, 118, 119, 128, 139, 145, 158, 160, 171, 172, 172, 196, 230], "ζ = 1/2*": [43, 45, 46, 47, 58, 60, 62, 68, 69, 70, 76, 79, 87, 90, 104, 105, 109, 114, 121, 123, 126, 129, 130, 138, 154, 161, 180, 185, 206, 212], "ζ = 1": [21, 36, 40, 44, 50, 52, 54, 60, 60, 70, 71, 78, 78, 79, 101, 105, 105, 111, 122, 126, 139, 140, 142, 151, 162, 171, 172, 175, 186, 227]}, "(0, ζ, 0)": {"ζ = 0": [0, 0, 0, 45, 48, 50, 50, 60, 68, 68, 77, 84, 85, 90, 97, 101, 109, 112, 118, 128, 136, 139, 142, 152, 160, 171, 172, 176, 186, 230], "ζ = 1/2*": [13, 22, 29, 41, 50, 51, 55, 60, 60, 69, 78, 79, 82, 84, 100, 102, 108, 111, 120, 127, 139, 139, 141, 152, 161, 171, 172, 175, 186, 228], "ζ = 1": [21, 36, 40, 44, 50, 52, 54, 60, 60, 70, 71, 78, 78, 79, 101, 105, 105, 111, 122, 126, 139, 140, 142, 151, 162, 171, 172, 175, 186, 227]}, "(0, 0, ζ)": {"ζ = 0": [0, 0, 0, 46, 48, 50, 51, 66, 68, 68, 77, 84, 85, 90, 97, 104, 109, 111, 119, 120, 134, 139, 142, 145, 163, 171, 172, 176, 186, 230], "ζ = 1/4*": [16, 22, 29, 44, 47, 48, 52, 67, 68, 69, 76, 82, 85, 90, 98, 104, 106, 108, 119, 120, 135, 140, 142, 143, 166, 174, 174, 184, 186, 223], "ζ = 1/2": [31, 31, 39, 39, 46, 46, 59, 59, 72, 72, 75, 75, 89, 89, 102, 102, 104, 104, 120, 120, 140, 140, 141, 141, 173, 173, 179, 179, 205, 205]}}, "density_of_states": {"bin_width_cm-1": 20, "percent_of_modes": [0, 6, 15, 18, 8, 15, 13, 5, 9, 7, 3, 1]}, "mean_frequency_cm-1": 106, "mean_frequency_by_element_cm-1": {"Sr": 92, "Ca": 168, "Zn": 116, "Bi": 76}, "debye_temperature_of_the_mean_frequency_K": 203, "widest_gap_cm-1": 0, "zero_point_energy_meV_per_atom": 19.7, "vibrational_free_energy_meV_per_atom": {"50 K": 18, "100 K": 11, "200 K": -19, "298 K": -60, "600 K": -231, "1000 K": -518}, "vibrational_entropy_J_per_K_mol_atoms": {"50 K": 8.5, "100 K": 20.2, "200 K": 35.6, "298 K": 45.1, "600 K": 62.3, "1000 K": 75.0}, "isochoric_heat_capacity_J_per_K_mol_atoms": {"50 K": 13.0, "100 K": 20.2, "200 K": 23.6, "298 K": 24.3, "600 K": 24.8, "1000 K": 24.9}, "isochoric_specific_heat_at_298_K_J_per_g_K": 0.199, "mean_on_site_force_constant_N_per_m": {"Sr": 49, "Ca": 70, "Zn": 58, "Bi": 85}, "rms_displacement_along_one_axis_at_298_K_Å": {"Sr": 0.131, "Ca": 0.111, "Zn": 0.125, "Bi": 0.106}, "rms_displacement_along_one_axis_at_0_K_Å": {"Sr": 0.05, "Ca": 0.053, "Zn": 0.051, "Bi": 0.036}, "rms_displacement_by_axis_at_298_K_Å": {"Sr": {"a": 0.113, "b": 0.107, "c": 0.164}, "Ca": {"a": 0.105, "b": 0.124, "c": 0.101}, "Zn": {"a": 0.111, "b": 0.128, "c": 0.136}, "Bi": {"a": 0.094, "b": 0.102, "c": 0.12}}}, "structure": {"cell": {"a": 4.693, "b": 17.901, "c": 7.327}, "sites": [["Sr", "4a", 0, 0.2024, 0], ["Ca", "4a", 0, 0.0142, 0.2841], ["Zn", "4a", 0, 0.4105, 0.124], ["Bi", "4a", 0, 0.1637, 0.5214], ["Bi", "4a", 0, 0.4341, 0.5093]], "relaxed_in": "r²SCAN+rVV10", "starting_structure": "a calculated one, made by putting other elements into a structure from the Materials Project or the Crystallography Open Database and relaxing it with the learned potential PET-OMat"}, "ground_state": {"method": "r²SCAN+rVV10", "program": "dft", "energy_above_hull_meV_per_atom": 0, "magnetic_order": "none"}, "notes_on_the_results": {"notes": ["The optical frequencies at Γ are without the shift of the longitudinal modes, which takes none above the highest.", "The zone's boundary is listed only where a wave doubles the cell. The softest mode there has 77% of its kinetic energy on Bi and 14% on Zn, and moves the atoms mostly along c.", "The spectrum has no gap wider than 6 cm⁻¹."]}, "run_times": {"this_property": ["r²SCAN+rVV10 single point (10 atoms, 192 k-points): 39 s on 4 vCPUs (Intel Xeon).", "r²SCAN+rVV10 single point, 80 runs: from 18 s (10 atoms, 192 k-points) to 71 s (20 atoms, 96 k-points) on 16 vCPUs, summing to 54 min.", "r²SCAN DFPT permittivity and Born charges with their ground state (10 atoms, 160 k-points, further k-points of its own for the field's response): 88 s on 16 vCPUs (AMD EPYC).", "phonopy, phonon spectrum and thermal properties from given force constants (10 atoms): 3 s on 4 vCPUs (AMD EPYC).", "phonopy, phonon density of states from given force constants (10 atoms): 2 s on 4 vCPUs (AMD EPYC).", "phonopy, phonon dispersion from given force constants (10 atoms): 2 s on 4 vCPUs (AMD EPYC).", "Together these used 15 vCPU-hours."]}}